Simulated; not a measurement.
{"formula": "Cs2NaCeBr6", "space_group": "Fm-3m", "property": "orbital make-up of the electronic states", "method": {"name": "r²SCAN+U (U = 1 eV on Ce), with Löwdin's projections of the states", "program": "dft", "known_error": "We haven't tested it with a U on an f shell, and without a U another choice of orbitals often changes a share by 10 to 60% of itself, and typically moves a centre by 0.1 eV, or by 0.3 for an early metal's d and 0.7 for a metal's p."}, "notes": ["The DFT code projects the states on free atoms' orbitals, made orthogonal by Löwdin's method, and our own script averages over energy, so counts and shares are approximate.", "A shell's centre is the mean energy of the middle 80% of its filled states, over all its element's atoms, and its marks are the means around their 10% and 90% points. Its count includes its share of the bonds, so a formally empty shell has one too.", "Energies are from the valence-band top, and states are counted down to −12 eV, or −17 for Cs 5p, Ce 5d and Br 4p. A shell may have gaps between its marks, so its centre is a mean and needn't be a level. Weight in a distant band can pull a mark far out, and the centre too.", "The U lowers the filled states of the shell that it acts on and raises the empty ones, so these figures depend on its size.", "The shares of the highest filled and the lowest empty state are means over any states that are degenerate with them. Those within 0.3 eV can differ, since a flatter band nearby can outweigh that state.", "The rest of the states lies in shells that aren't named, such as most elements' outer s, or in no orbital, as between the atoms. Most metals' empty p shells aren't projected on, so their neighbours' counts and shares take in part of that weight.", "The empty d shell of Cs isn't projected on, so the other atoms' shares take in part of that weight.", "The d shell of Ce is wide enough to take in part of the neighbours' states, so its weight in the filled states can be too high.", "These states are calculated without spin–orbit coupling, which would split Br 4p, Ce 4f and Cs 5p.", "The remaining notes are on the crystal's structure and ground state.", "In our tests on UO₂, CeO₂ and CeF₃, the gap in r²SCAN+U was about 1 to 3 eV too narrow (against the measured gaps in Chen and Kaltsoyannis, J. Phys. Chem. C 126, 11426, 2022; Lukens et al., Chemical Science, 2023; and Itoh et al., Journal of Luminescence, 2009).", "r²SCAN+U can choose the wrong magnetic order, or give one to a crystal that really has none."], "caution": "The crystal's structure or ground state is in some doubt; see the notes after the results.", "structure": {"cell": {"a": 11.548}, "sites": [["Cs", "8c", 0.25, 0.25, 0.25], ["Na", "4a", 0, 0, 0], ["Ce", "4b", 0.5, 0.5, 0.5], ["Br", "24e", 0.2496, 0, 0]], "relaxed_in": "r²SCAN+U (U = 1 eV on Ce)", "starting_structure": "a calculated one from the Alexandria database"}, "values": {"filled_shells": {"Cs 5p": {"electrons_per_atom": 6.0, "centre_eV": -8.14, "lower_mark_eV": -8.2, "upper_mark_eV": -8.1}, "Ce 5d": {"electrons_per_atom": 1.7, "centre_eV": null, "lower_mark_eV": null, "upper_mark_eV": -2.4}, "Ce 4f": {"electrons_per_atom": 1.2, "centre_eV": -0.17, "lower_mark_eV": -2.0, "upper_mark_eV": 0.0}, "Br 4p": {"electrons_per_atom": 5.6, "centre_eV": -2.39, "lower_mark_eV": -3.3, "upper_mark_eV": -1.7}}, "shares_within_0.3_eV_of_the_valence_band_top_percent": {"Ce 4f": 100}, "shares_within_0.3_eV_of_the_conduction_band_bottom_percent": {"Ce 4f": 96, "Br 4p": 3, "the rest": 1}, "shares_of_the_highest_filled_state_percent": {"Ce 4f": 100}, "shares_of_the_lowest_empty_state_percent": {"Ce 4f": 97, "Br 4p": 2, "the rest": 2}, "other_spins_edge_below_the_valence_band_top_eV": 1.47, "other_spins_edge_above_the_conduction_band_bottom_eV": 0.88, "top_and_bottom_have_opposite_spins": false}, "ground_state": {"method": "r²SCAN+U", "program": "dft", "energy_above_hull_meV_per_atom": 2, "magnetic_order": "ferromagnetic", "kind_of_order_is_decided_in_this_method": false}, "notes_on_the_results": {"notes": ["Part of Ce 5d lies far down, among the s bands, which pull its lower mark down to −14.4 eV, and can pull its centre too, which comes out at −4.12 eV, so neither is given as a value.", "The highest energy at which Cs 5p holds most of the states is −8.11 eV, and the next band begins 4.15 eV above that.", "The remaining notes are on the crystal's structure and ground state.", "The magnetic order is undecided, since the lowest states are too close to rank with confidence. The spins lie 8.2 Å or more apart and hardly couple, so they would be paramagnetic at all but the lowest temperatures.", "The electrons with a U may settle in several states, and this is the lowest that a search found in this cell."]}, "run_times": {"this_property": ["r²SCAN+U single point with density of states (10 atoms, 4×4×4 k-mesh, 9×9×9 k-mesh for the density of states, spin-polarised): 36 s on 16 vCPUs (Intel Xeon)."]}}